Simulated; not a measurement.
{"formula": "Zr6FeP2", "space_group": "P-62m", "property": "electric field gradients and quadrupole couplings", "method": {"name": "r²SCAN", "program": "dft", "known_error": "In our tests on 74 crystals, none a known magnet or with a U, 83 quadrupole couplings lay typically 10% from the measured ones, but small ones can be far off, and in four salts with nearly degenerate d orbitals Fe's Mössbauer splittings were mostly 1.6 to 3 times too large."}, "notes": ["The gradients are for atoms at rest. Vzz is the tensor's principal value of largest size. A coupling is the size of eQVzz/h, for the isotope's tabulated quadrupole moment Q (Stone, IAEA, INDC(NDS)-0833, 2021). A site's number counts its element's sites in the structure's order.", "The remaining notes are on the crystal's structure and ground state.", "r²SCAN puts the magnetic metals Cr, Fe and Co too low in energy beside many of their compounds, so one that has been made can seem unstable, most of all where that element is among its competing phases.", "r²SCAN can give a metal moments that are too large, or that the real one lacks, and can choose the wrong order."], "caution": "Some of these results are doubtful; see the notes after them.", "values": {"sites": {"Zr1": {"Vzz_1e21_V_per_m2": -4.87, "asymmetry": 0.27, "Vzz_axis": "at right angles to c (towards a neighbouring Fe)", "isotope": "91Zr", "quadrupole_coupling_size_MHz": 20.7, "highest_NQR_line_MHz": 6.13}, "Zr2": {"Vzz_1e21_V_per_m2": -2.22, "asymmetry": 0.59, "Vzz_axis": "along c", "isotope": "91Zr", "quadrupole_coupling_size_MHz": 9.43, "highest_NQR_line_MHz": 2.67}, "Fe": {"Vzz_1e21_V_per_m2": 0.9, "asymmetry": 0.6}, "P": {"Vzz_1e21_V_per_m2": -0.17, "asymmetry": 0.28}}}, "structure": {"cell": {"a": 7.329, "c": 3.626}, "sites": [["Zr", "3f", 0.4191, 0, 0], ["Zr", "3g", 0.7501, 0, 0.5], ["Fe", "1a", 0, 0, 0], ["P", "2d", "1/3", "2/3", 0.5]], "relaxed_in": "r²SCAN", "starting_structure": "a calculated one from the Alexandria database"}, "ground_state": {"method": "r²SCAN", "program": "dft", "energy_above_hull_meV_per_atom": 88, "magnetic_order": "antiferromagnetic"}, "notes_on_the_results": {"notes": ["At Fe and P, a coarser mesh of k-points may change the gradient by up to a quarter, or by 0.04 × 10²¹ V/m² where it is small.", "The gradients are those of the magnetic state, whose order, uneven filling of the orbitals or slight distortion can give a site a gradient or an asymmetry that the structure's symmetry forbids. Where it makes a site's atoms differ, the largest is given. Vzz runs from −4.87 to −4.52 at Zr1 and from −2.22 to −2.13 at Zr2. An NQR line leaves out the hyperfine field of that order, which would split it."]}, "run_times": {"this_property": ["r²SCAN single point with electric field gradients, 2 runs (18 atoms, spin-polarised): 1.9 min (264 k-points) and 3.2 min (560 k-points) on 16 vCPUs (AMD EPYC)."]}}